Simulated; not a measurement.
{"formula": "CaIrGaAl3", "space_group": "Pmma", "property": "orbital make-up of the electronic states", "method": {"name": "r²SCAN, with Löwdin's projections of the states", "program": "our DFT code", "known_error": "In our tests on 61 crystals, our DFT code and VASP agreed within 0.05 eV on a centre and 1 point on a share nine times in ten, but another choice of orbitals often changes a share by 10 to 60% of itself, and typically moves a centre by 0.1 eV, or by 0.3 for an early metal's d and 0.7 for a metal's p."}, "notes": ["Our DFT code projects the states on free atoms' orbitals, made orthogonal by Löwdin's method, and our own script averages over energy, so counts and shares are approximate.", "A shell's centre is the mean energy of the middle 80% of its filled states, over all its element's atoms, and its marks are the means around their 10% and 90% points. Its count includes its share of the bonds, so a formally empty shell has one too.", "Energies are from the Fermi level, and states are counted down to −12 eV, or −17 for Ga 4s, Ga 4p and Al 3p. A shell may have gaps between its marks, so its centre is a mean and needn't be a level. Weight in a distant band can pull a mark far out, and the centre too.", "Densities of states are of both spins, and are converged to about 5%, except beside narrow peaks and in dips. Those at the Fermi level are averaged over about 0.1 eV, so beside a steep edge they take in its tail.", "The rest of the states lies in shells that aren't named, such as most elements' outer s, or in no orbital, as between the atoms. Most metals' empty p shells aren't projected on, so their neighbours' counts and shares take in part of that weight.", "The empty d shell of Ca is projected on for the shares, and not for the counts.", "The d shell of Ca is wide enough to take in part of the neighbours' states, so its weight at the Fermi level can be too high.", "These states are calculated without spin–orbit coupling, which would split Ir 5d."], "values": {"filled_shells": {"Ir 5d": {"electrons_per_atom": 8.2, "centre_eV": -3.4, "lower_mark_eV": -5.3, "upper_mark_eV": -1.4}, "Ga 4s": {"electrons_per_atom": 1.1, "centre_eV": -6.39, "lower_mark_eV": -9.8, "upper_mark_eV": -2.0}, "Ga 4p": {"electrons_per_atom": 2.4, "centre_eV": -3.33, "lower_mark_eV": -7.6, "upper_mark_eV": -0.6}, "Al 3p": {"electrons_per_atom": 2.2, "centre_eV": -3.3, "lower_mark_eV": -7.7, "upper_mark_eV": -0.6}}, "states_at_the_fermi_level_per_eV_per_atom": 0.25, "mean_states_per_eV_per_atom_in_ranges_from_the_fermi_level": {"−1.5 to 0 eV": 0.45, "−0.3 to 0 eV": 0.32, "0 to 0.3 eV": 0.2, "0 to 1.5 eV": 0.17}, "shares_at_the_fermi_level_percent": {"Al 3p": 43, "Ga 4p": 18, "Ir 5d": 15, "Ca 3d": 13, "Ga 4s": 1, "the rest": 10}, "states_at_the_fermi_level_per_eV_per_atom_of_its_element": {"Ca 3d": 0.2, "Ir 5d": 0.22, "Ga 4s": 0.017, "Ga 4p": 0.27, "Al 3p": 0.22}}, "structure": {"cell": {"a": 7.809, "b": 4.068, "c": 6.961}, "sites": [["Ca", "2e", 0.25, 0, 0.383], ["Ir", "2e", 0.25, 0, 0.8058], ["Ga", "2f", 0.25, 0.5, 0.0633], ["Al", "2a", 0, 0, 0], ["Al", "4j", 0.0696, 0.5, 0.6988]], "relaxed_in": "r²SCAN", "starting_structure": "a calculated one from the Open Quantum Materials Database"}, "ground_state": {"method": "r²SCAN", "program": "our DFT code", "energy_above_hull_meV_per_atom": 95, "magnetic_order": "none"}, "notes_on_the_results": {"notes": ["Within 1.5 eV of the Fermi level the density of states, per eV and atom and averaged over about 0.1 eV, is highest (0.67) at −1.10 eV. Within 1.5 eV of the Fermi level it is lowest (0.082) at +0.95 eV."]}, "run_times": {"this_property": ["Our DFT code, r²SCAN single point with density of states, 2 runs (12 atoms, 225 k-points, 1,440-point k-mesh for the density of states): 28 to 41 s each on 16 vCPUs (Intel Xeon).", "Of these, the runs added for the analysis of the shells (methods run: r²SCAN) used 7.5 vCPU-minutes.", "Of these, the runs added for the analysis of the Fermi level (methods run: r²SCAN) used 11 vCPU-minutes.", "A calculation may also rest on runs that weren't added for it."]}}